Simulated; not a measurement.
{"formula": "Cu4ZrSe4", "space_group": "I-42m", "property": "band gap under pressure", "method": {"name": "r²SCAN, from cells of slightly less and more volume with the shape and atoms relaxed, at 0 K", "program": "dft", "known_error": "In our tests of r²SCAN on nine mostly stiff crystals without moments, the gap's dE/d ln V was on average 1.0 eV from the measured one and its dE/dP 7 meV per GPa, though a soft crystal's error per GPa can be many times that."}, "notes": ["The remaining notes are on the crystal's structure and ground state.", "r²SCAN puts Cu's and Ag's filled d levels too high, so such a compound's gap is typically 0.6 to 1.1 eV too narrow, and can close."], "caution": "Some of these results are doubtful; see the notes after them.", "structure": {"cell": {"a": 5.722, "c": 11.45}, "sites": [["Cu", "4c", 0, 0.5, 0], ["Cu", "4e", 0, 0, 0.2463], ["Zr", "2a", 0, 0, 0], ["Se", "8i", 0.2439, 0.2439, 0.3722]], "relaxed_in": "r²SCAN", "starting_structure": "a calculated one from the Alexandria database"}, "values": {"gap_slope_with_pressure_meV_per_GPa": null, "gap_slope_with_log_volume_eV": null, "least_direct_gap_slope_with_log_volume_eV": -2.54, "hydrostatic_bulk_modulus_GPa": 66.6}, "ground_state": {"method": "r²SCAN", "program": "dft", "energy_above_hull_meV_per_atom": 53, "band_gap_eV": 1.64, "magnetic_order": "none"}, "notes_on_the_results": {"notes": ["With 2% less and more volume (steps of 0.02 in ln V), and the shape and atoms relaxed, the pressure changes by +1.41 and −1.26 GPa, which is a bulk modulus of 66.6 GPa. Each 1% of volume changes a by 0.35% and c by 0.31%.", "The r²SCAN gap changes by +34 meV when squeezed and by −50 meV when stretched. Those make no single slope, as the bottom of the conduction bands moves to another k-point when squeezed. The squeezed side alone gives a dE/d ln V of −1.69 eV and the stretched side −2.50, and neither counts as a result.", "The least direct gap changes by +52 meV when squeezed and by −50 meV when stretched, so its dE/d ln V is −2.54 eV and its dE/dP is 38.1 meV per GPa."]}, "run_times": {"this_property": ["r²SCAN relaxation in a fixed cell, 5 runs (9 atoms, 200 k-points): from 26 s (2 steps) to 39 s (4 steps) on 4 vCPUs (AMD EPYC), summing to 2.7 min.", "r²SCAN single point with band energies, 3 runs (9 atoms, 75 k-points): from 14 s to 16 s (both of those: bands at 37 k-points) on 4 vCPUs (AMD EPYC), summing to 45 s.", "Together these used 14 vCPU-minutes."]}}